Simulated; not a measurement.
{"fragment": "Ta((CH3)3CN)(N(CH3)2)2N", "formula": "TaC8H21N4", "face": "ε-TaN(10-11)", "about": "Part of a network of reactions for the thermal atomic layer deposition of TaN on itself. The slab was cut from the crystal at rev-vdW-DF2's lattice (a = 5.210, c = 2.913 Å), and is 9.2 Å thick, with its lowest 58% of atoms held and N outermost. In rev-vdW-DF2 it had the lowest surface energy of 12 endings with the film's own formula, of 4 low-index faces that aren't polar, each in its smallest cell. In rev-vdW-DF2's tests of this slab with Cl, CO and an adatom, a finer k-mesh than the energies' moved an energy of adsorption by up to 0.02 eV (0.7%), a wider cell (where the site was the same) by 0.006 eV (0.3%), and more held layers by 0.03 eV (1.1%), where the percentages are of those energies' mean size. Vibrations are taken on a rigid slab, so by the reduced mass the stretch of a bond to one of its N, other than H's, can be a quarter or more too low. The film is taken to be this form of the crystal, though it may grow in another, or be amorphous.", "method": "Plane-wave PAW DFT. rev-vdW-DF2 made the structures and vibrations, from starts that learned potentials proposed, and r²SCAN+rVV10, optB88-vdW and RPBE are single points on those structures. optB88-vdW is close kin to rev-vdW-DF2, so their agreement shows little, and RPBE has no dispersion, so it binds large fragments too weakly. A star marks what is adsorbed. Each fragment is alone in its cell on a clean face, where a film that grows is crowded and rough. Energies are electronic, with no zero-point energy unless they say so. The slab is Ta84N84, with its lowest 98 atoms held, in a cell of 1.96 nm² by 27.5 Å, with a dipole correction. Its k-mesh is 2×2 shifted for structures and 2×2 shifted for energies, which are extrapolated from a Gaussian smearing of 0.2 eV. Each energy had a search for lower electronic states. rev-vdW-DF2's also tested for a magnet, and the other methods have spin only where it found one. Free molecules and solids were relaxed in rev-vdW-DF2 too, in cells and meshes of their own, and each method has one cutoff for them and the slab. Atoms count as bonded within 1.22 times the sum of their covalent radii plus 0.1 Å, and hollows of different stacking aren't told apart. Wavenumbers are with the slab held still, so by the reduced mass the stretch of a bond to one of its atoms is too low, by up to about half where that atom is much the lighter.", "search": "The learned potential PET-MAD relaxed 112 starts, which were made by docking it at random sites. It then tried 96 changes to the lowest. Another learned potential relaxed 144 more starts. DFT relaxed 4 of the proposed structures.", "known_errors": ["Against 9 binding energies of H, O and small molecules on Ru, Rh and Ir, derived from measurements, the mean absolute error was 0.33 eV (29% of the mean size) in rev-vdW-DF2, 0.49 (43%) in r²SCAN+rVV10, 0.33 (29%) in optB88-vdW and 0.29 (25%) in RPBE. In rev-vdW-DF2, all of them were too strong. RPBE's error is mostly that of NH₃ and two alkanes, which it binds too weakly or not at all. In rev-vdW-DF2, 7 differences between them of over 0.2 eV (0.61 on average) were 25% off, and 100% had the right sign. So rev-vdW-DF2 missed our pass mark (0.2 eV and 25%, with differences under 50% off and 85% right in sign). Trends between faces are barely tested. No measured case had a halogen, a precursor or a large ligand, or was on Mo or a compound.", "In all 26 whole reactions that were checked against tabulated enthalpies (of metal halides, carbonyls and RuO₄), all four methods put the way from the gaseous precursor to the film too far uphill, by a mean 1.6 to 1.9 eV a molecule (47% to 57% of the mean size). Their spread doesn't show this error, and how it's shared among the steps is unknown.", "A random 75 early fragments were searched again, about three times as hard and from another seed. In rev-vdW-DF2 that found a state over 0.1 eV lower (3% of a mean formation energy) in 6 of them, by at most 0.8 eV. The larger ones among them had had about 50 to 65 starts on PET-MAD, where later ones have 112."], "first_starts_that_became_something_else_on_PET-MAD": {"Ta((CH3)3CN)(N(CH3)2)N* + N(CH3)2*": 16, "Ta(CH3C(CH3)2NN)(N(CH3)2)2*": 3, "Ta(N(CH3)2)2N* + (CH3)3CN*": 2, "Ta(CH3C(CH3)2NN)(N(CH3)2)* + N(CH3)2*": 1}, "formation_energy_eV": {"reaction": "Ta(solid) + 8 CH4(g) + 4 NH3(g) → Ta((CH3)3CN)(N(CH3)2)2N* + 11.5 H2(g)", "rev-vdW-DF2": 1.25, "r²SCAN+rVV10": 1.7, "optB88-vdW": 0.62, "RPBE": 5.41, "range": "4.79 eV, 213% of their mean size (1.08 eV without RPBE)", "signs": "agree"}, "in_rev-vdW-DF2": {"bonded": "Ta to 1 N and 2 Ta; N to 1 Ta; N to 2 Ta", "bonds_to_the_slab_Å": {"Ta1–N(s)": [2.2], "Ta1–Ta(s)": [3.09, 3.1], "N15–Ta(s)": [2.06], "N34–Ta(s)": [2.03, 2.17]}, "own_bonds_Å": {"C2–C6": 1.54, "C6–C7": 1.53, "C6–C11": 1.53, "Ta1–N15": 2.04, "C6–N15": 1.49, "Ta1–N20": 2.02, "C16–N20": 1.45, "N20–C21": 1.43, "C21–H22": 1.14, "Ta1–N29": 2.02, "C25–N29": 1.46, "N29–C30": 1.46, "Ta1–N34": 1.96}, "bader_charge_e": -1.01, "bader_charges_e": {"Ta1": 2.44, "C2": 0.01, "C6": 0.36, "C7": 0.01, "C11": 0.01, "N15": -1.32, "C16": 0.32, "N20": -1.12, "C21": 0.38, "C25": 0.34, "N29": -1.13, "C30": 0.32, "N34": -1.51}, "work_function_eV": {"clean": 4.27, "with_it": 3.67}, "d_band_centre_of_the_bonded_atoms_when_clean_eV": 0.88, "largest_move_of_a_slab_atom_Å": 0.19, "wavenumbers_cm-1": "44 56 59 66 76 88 101 107 115 121 133 147 172 187 199 206 216 232 237 241 254 270 272 279 281 291 314 359 365 368 378 444 478 503 526 529 554 766 773 884 897 921 935 941 951 1004 1009 1022 1032 1045 1057 1084 1114 1123 1149 1151 1194 1200 1223 1226 1316 1321 1335 1359 1361 1381 1390 1393 1406 1409 1414 1422 1426 1428 1434 1438 1439 1441 1445 1453 1458 2475 2742 2862 2872 2886 2901 2908 2910 2911 2939 2946 2968 3000 3002 3003 3006 3012 3016 3027 3029 3062", "poses_and_their_eV_above_it_on_the_structures_mesh": [["Ta to 1 N and 2 Ta; N to 1 Ta; N to 2 Ta", 0.0], ["Ta to 1 N and 2 Ta; C to 1 Ta; H to 1 Ta; N to 1 Ta; N to 2 Ta", 0.03], ["Ta to 1 N and 2 Ta; N to 1 Ta (×2); N to 2 Ta", 0.06]], "structure_Å": "Ta1 0.00 0.00 1.78; C2 0.53 -2.47 4.09; H3 1.55 -2.07 4.10; H4 0.48 -3.27 4.84; H5 -0.17 -1.68 4.39; C6 0.17 -3.03 2.71; C7 1.13 -4.20 2.45; H8 0.88 -4.70 1.49; H9 1.04 -4.97 3.24; H10 2.17 -3.85 2.40; C11 -1.28 -3.53 2.72; H12 -1.43 -4.29 3.50; H13 -1.97 -2.70 2.92; H14 -1.55 -3.98 1.75; N15 0.35 -2.00 1.65; C16 2.81 0.51 2.77; H17 3.30 0.89 3.68; H18 3.47 0.77 1.90; H19 2.76 -0.59 2.83; N20 1.49 1.09 2.59; C21 1.54 2.51 2.50; H22 2.17 2.83 1.61; H23 2.04 2.98 3.37; H24 0.54 2.96 2.36; C25 -0.86 0.77 4.70; H26 -1.40 1.72 4.90; H27 -1.14 0.07 5.50; H28 0.22 0.96 4.77; N29 -1.20 0.25 3.39; C30 -2.64 0.04 3.29; H31 -2.92 -0.43 2.34; H32 -3.18 1.01 3.37; H33 -3.00 -0.61 4.11; N34 -1.34 0.78 0.57; Ta(s) -0.15 0.66 -1.25; Ta(s) 0.74 -2.09 -0.38; N(s) 1.32 -0.14 0.02; Ta(s) -2.85 1.63 -0.48"}, "run_times": ["a search for a fragment's poses with the learned potential PET-MAD (202 atoms): 2,939 s on 16 vCPUs (Intel Xeon).", "relaxations with a learned potential, and not DFT (202 atoms): 39 s on one shared H100.", "rev-vdW-DF2 relaxation of a slab, 5 runs (168 to 202 atoms): 202 to 6,534 s each on 16 vCPUs (AMD EPYC, Intel Xeon).", "a run of the DFT code that needed more memory, 3 runs (168 to 202 atoms): 312 to 1,443 s each on 16 vCPUs (AMD EPYC, Intel Xeon).", "rev-vdW-DF2 single point on a slab, with a search for lower electronic states, 3 runs (168 to 202 atoms): 650 to 1,043 s each on 32 vCPUs (AMD EPYC).", "r²SCAN+rVV10 single point on a slab, with a search for lower electronic states, 2 runs (168 to 202 atoms): 597 to 1,000 s each on 16 vCPUs (AMD EPYC, Intel Xeon).", "optB88-vdW single point on a slab, with a search for lower electronic states, 2 runs (168 to 202 atoms): 496 to 784 s each on 16 vCPUs (Intel Xeon).", "RPBE single point on a slab, with a search for lower electronic states, 2 runs (168 to 202 atoms): 149 to 431 s each on 16 vCPUs (AMD EPYC, Intel Xeon).", "rev-vdW-DF2 single point on a slab, with a search for lower electronic states (168 atoms): 192 s on 16 vCPUs (AMD EPYC).", "rev-vdW-DF2 force constants of an adsorbate by finite differences in the DFT code, 6 runs (202 atoms): 3,385 to 6,236 s each on 16 vCPUs (AMD EPYC, Intel Xeon)."]}